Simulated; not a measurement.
{"defect": "a dangling bond on Si, backed by three Si (a centre of the Pb family)", "passivant": "H", "place": "1.0 Å into the Si from interface 1, Si(001) under SiO₂", "stack": "SiO₂ on Si(001)", "series": ["H on the dangling bonds in a stack of SiO₂ on Si(001)"], "model": "The clean cell has 258 atoms and is 12.2 × 12.2 Å in the plane. It repeats 18 Å of Si and 12 Å of amorphous SiO₂, with no vacuum. In the plane the Si has r²SCAN's lattice constant (a = 5.444 Å). The film is one small, fully bonded network of about 2.3 g/cm³, which stands in for the glass. The channel's atoms with one, two and three bonds to O number 2, 6 and 2 at interface 1, and 4, 5 and 2 at interface 2. The cell is one of 48 networks that were annealed by switching bonds under a model of springs, with six H atoms on chosen sorts of site. The learned potential PET-MAD relaxed the lowest, and r²SCAN chose among eight for a low energy, a clean gap, a small field in the channel and a usual density. The cell was aged until 47 anneals and pushes with PET-MAD proposed nothing that r²SCAN put 0.01 eV lower. r²SCAN then relaxed its atoms and its period. A real interface has many local structures, and this is only one.", "method": "Plane-wave PAW DFT in our DFT code, with waves that fade out about a cutoff of 510 eV and end at 561, the one k-point (¼, ¼, ¼) and 0.01 eV of Gaussian smearing. The meta-GGA r²SCAN and the screened hybrid HSE06 each relaxed all the atoms, at a fixed lattice. The learned potential PET-MAD, which knows no charge, relaxed 10 starts of the bare defect and 12 with the passivant, and proposed their forms. Rough neutral single points, and then the relaxed states' orbitals, suggested which charges could be stable with the Fermi level between about -1.6 and 2.7 eV on HSE06's scale below. No charge past ±4 was tried, nor past ±2 in a cell that differs from the clean one only by an O atom or an added H. r²SCAN relaxed the likeliest forms, and any that were built by rule, with the charge +1, 0 or −1 when bare and 0 with the passivant. In each charge that the passivated one held, it also relaxed any new form among the lowest two that another learned potential found from those forms and 32 or more distortions. HSE06 relaxed the lowest of them, and further starts. Each charge's lowest state was then solved again with a free spin and a search for lower electronic states. A charge counts only if it stays at the defect, and its periodic images are removed by this study's own solution of Komsa and Pasquarello's model for layered dielectrics. The single points are only of the charges that HSE06 holds. So small a cell can't show a shallow level. A layer's band edges are calculated apart, in the same functional on a k-mesh, and lined up by the potential at its inner atoms. They are the bulk material's, and lack a thin layer's confinement, though a monolayer's are those of the lone sheet. A crystal's have r²SCAN's shift from spin–orbit coupling, which nothing else has, and a glass's lie in the tails of its bands. No energy has vibrations or temperature.", "known_errors": "Against 10 measured activation energies of H₂'s reaction with dangling bonds and of the H's loss, with zero-point terms, HSE06 was 0.35 eV off on average (16% of their size). That missed our marks, but beat predicting no change between like cases. The others' mean misses were: HISS 0.36 eV (17%), r²SCAN 0.39 eV (18%). At the Si and Ge of a channel, its barriers counted from H₂ in the gas were on average 0.33 eV too low (21%), and its energies to free an H atom 0.48 eV too high (18%). Some of the measured barriers count from H₂ dissolved in the oxide, which could move that first error by 0.1 eV (6%) either way. Those are all in Si, SiGe, SiC or SiO₂, and no other material's, passivant's or step's energy was checked. r²SCAN's anharmonic X–H stretches were on average 2.6% from 12 measured ones, some of them on free surfaces. That failed our check, as it did no better between like cases than predicting no change. Against 10 measured levels of dangling bonds at Si and SiC under SiO₂, HSE06 was 0.58 eV off on average (28% of the gap). That failed our check, as it did no better between like cases than predicting no change. On Si its +1/0 levels were on average 0.31 eV too low (28%), and its 0/−1 levels 0.13 eV too high (12%). On SiC those of a C adatom over a second-layer C, which may not be the measured centre, were 2.01 eV too high (62%). Against 46 measured levels of main-group defects in bulk crystals, placed in the middle of such stacks' channels, HSE06 gave a value for 43, and was 0.13 eV off on average (7% of the gap). That missed our marks, but beat predicting no change between like cases. Against 24 measured levels of transition metals placed likewise, HSE06 was 0.18 eV off on average (13% of the gap). That passed our check. Against 9 measured levels in insulators, which are less surely assigned, HSE06 gave a value for 7, and was 0.54 eV off on average (8% of the insulator's calculated gap), mostly too low. That missed our marks, but beat predicting no change between like cases. Against 36 measured valence offsets at insulators, HSE06 was 0.73 eV off on average (36% of their size), mostly too low. That missed our marks, but beat predicting no change between like cases. HSE06's isotropic hyperfine couplings were a median of 22% from 9 measured ones. That missed our marks, but beat predicting no change between like cases. This stack's HSE06 barrier for holes from Si into amorphous SiO₂, as a mean over its interfaces, is 0.74 eV (17%) under the median of 4 laboratories' measurements. This stack's HSE06 barrier for electrons from the valence edge of Si into amorphous SiO₂, as a mean over its interfaces, is 0.49 eV (12%) under the median of 2 laboratories' measurements. A 4×4 k-mesh moved r²SCAN's formation energies of seven defects by up to 0.03 eV (about 1%) in a stack on Si that is 12 Å wide, and a Si vacancy's by 0.18 eV (about 5%) in one of 11 Å. The search for forms had one round unless the method says two, and it can miss a lower one, above all in a glass. After one round, a harder search put some charge over 0.1 eV lower in r²SCAN in 18 of 70 random defects, by 0.55 eV on average (19% of those formation energies) and up to 1.3. After two, a third round did so in 8 of 50 others, by 0.47 eV on average (23% of those formation energies) and up to 1.0. A state with fewer than two unpaired electrons had our DFT code's light search for lower electronic states, and its standard one lowered none of 180 such states. In 139 defects, VASP's r²SCAN levels on the same structures differed by 0.02 eV on average (0.8% of the first layer's HSE06 gap). In 73 cases drawn at random, a wider search from another seed found a passivated form over 0.1 eV lower in r²SCAN for 21, by up to 3.44 eV (74% of its binding energy). In 69 cases, VASP's r²SCAN binding energy on the same structures differed by 0.03 eV on average (0.5%).", "notes": ["The passivated site is the clean stack's own, which was built round this H.", "In each charge the search preferred forms in which the passivant stays as a cap on that atom. One with other bonds can be lower.", "The lone interstitial: In HSE06's charge +1 it brings the new bonds Si79–H259 and Si81–H259. In HSE06's charge −1 it brings the new bond Si79–H259.", "Bare: At a level outside the gap of Si, one of the two charges would in time give its carrier to those bands. It stays at the defect here, since this thin cell's gap is wider or its own atoms hold it.", "With the passivant: No other charge was run, as no form had an orbital at the defect that could take one in that range. This cell can't show a shallow level.", "The interstitial H that some binding energies count from isn't at the named place in every charge. In HSE06 its charge −1 lies 8.9 Å into the Si."], "conventions": "Edges, levels and orbitals count from each functional's own valence edge of Si, where that layer comes nearest to the bare defect, though a lone interstitial inside that layer counts from the edge at its own place. A built-in field makes that edge vary with depth, which moves any energy that changes the charge. A binding energy is what it takes to remove the passivant, and a reaction energy is negative where passivation gives energy off. An energy at an edge or at mid-gap has the Fermi level there in Si, and each defect in its lowest held charge. Atoms keep their numbers in the clean stack, added ones follow those, and z runs across the layers. Each near atom is at its periodic image nearest the defect, so a bond may cross the cell's edge. An IAO charge is an atom's charge in our DFT code's intrinsic atomic orbitals.", "band_edges_eV": {"HSE06": {"Si": {"valence": 0.0, "conduction": 1.13}, "amorphous SiO₂": {"valence": -3.6, "conduction": 3.87}}, "HISS": {"Si": {"valence": 0.0, "conduction": 1.41}, "amorphous SiO₂": {"valence": -4.1, "conduction": 4.44}}, "TASK": {"Si": {"valence": 0.0, "conduction": 1.0}, "amorphous SiO₂": {"valence": -3.4, "conduction": 5.1}}, "r²SCAN": {"Si": {"valence": 0.0, "conduction": 0.76}, "amorphous SiO₂": {"valence": -3.01, "conduction": 3.35}}, "G₀W₀ from HSE06, in the bulk crystal, on HSE06's scale, with no like correction to the defect's levels": {"known_error": "G₀W₀'s edges aren't shown to be better than the hybrids'. It has no vertex terms or vibrations, its gap of Si is 1.41 eV, or 26% over the 1.12 measured at room temperature, and a start from r²SCAN made seven crystals' gaps 6 to 15% narrower.", "Si": {"valence": -0.55, "conduction": 0.86}}}, "binding_energy_eV": {"against a free H atom": {"with both in charge 0": {"HSE06": 3.49, "HISS": 3.54, "r²SCAN": 3.5}, "at the valence edge": {"HSE06": 3.49, "HISS": 3.54, "r²SCAN": 3.5}, "at mid-gap": {"HSE06": 3.49, "HISS": 3.54, "r²SCAN": 3.5}, "at the conduction edge": {"HSE06": 3.14, "HISS": 3.23, "r²SCAN": 3.27}}, "against interstitial H, as found at one place 7.1 Å into the Si": {"at the valence edge, where HSE06 gives that the charge +1": {"HSE06": 2.09, "r²SCAN": 2.22}, "at mid-gap, where HSE06 gives that the charge +1": {"HSE06": 2.65, "r²SCAN": 2.6}, "at the conduction edge, where HSE06 gives that the charge −1": {"HSE06": 2.2, "r²SCAN": 2.38}}}, "reaction_energy_at_mid-gap_eV": {"exchanging atoms with H₂ molecules": {"HSE06": -1.23, "HISS": -1.28, "r²SCAN": -1.17}}, "effect on the gap of Si": {"bare, it has a deep level in the gap; with the passivant, it is neutral across the gap": ["HSE06", "HISS", "r²SCAN"]}, "lowest_held_charges_as_the_Fermi_level_rises_through_that_gap": {"bare": {"HSE06": ["0", "−1"], "HISS": ["0", "−1"], "TASK": ["0", "−1"], "r²SCAN": ["0", "−1"]}, "passivated": {"HSE06": ["0"], "HISS": ["0"], "r²SCAN": ["0"]}}, "charge_transition_levels_eV": {"bare": {"+1/0": {"HSE06": -0.31, "HISS": -0.24, "TASK": -0.44}, "0/−1": {"HSE06": 0.77, "HISS": 1.1, "TASK": 0.58, "r²SCAN": 0.53}}, "passivated": "No deep level was found."}, "agreement_of_the_functionals": {"spread_of_the_binding_energy_at_mid-gap": "0.05 eV, or 1% of HSE06's binding energy", "all_give_the_reaction_with_the_elements_one_sign": true, "all_give_one_effect_on_the_gap": true}, "bare_at_mid-gap_in_HSE06": [{"charge": "0", "net_spin_moment_mu_B": 1, "atoms": [{"atom": "Si125", "bonds_angstrom": {"Si115": 2.312, "Si114": 2.363, "Si131": 2.377}, "bond_angles_degrees": [105.2, 109.8, 126.8], "iao_charge": -0.12, "iao_charge_in_the_clean_stack": 0.0}], "largest_move_of_a_host_atom_angstrom": {"within 5 Å": 0.11, "beyond": 0.01}, "hirshfeld_spins": {"Si125": 0.62}, "hyperfine_couplings_MHz": [{"atom": "Si125", "isotope": "Si-29", "isotropic": -247.6, "principal_values": [-394.7, -175.2, -172.7]}, {"atom": "Si105", "isotope": "Si-29", "isotropic": -37.6, "principal_values": [-47.8, -32.9, -32.0]}, {"atom": "Si102", "isotope": "Si-29", "isotropic": -36.8, "principal_values": [-46.1, -32.7, -31.5]}, {"atom": "Si115", "isotope": "Si-29", "isotropic": 13.4, "principal_values": [12.0, 12.9, 15.3]}], "localised_orbitals": [{"eV": 1.15, "spin": "down", "filling": 0.0, "share_on_the_near_atoms": 0.74, "largest_shares": {"Si125": 0.44}}], "included_correction_for_periodic_images_eV": 0.0}], "passivated_in_HSE06": [{"charge": "0", "net_spin_moment_mu_B": 0, "atoms": [{"atom": "Si125", "bonds_angstrom": {"H132": 1.493, "Si115": 2.337, "Si131": 2.385, "Si114": 2.388}, "bond_angles_degrees": [103.1, 106.3, 106.8, 107.2, 108.1, 124.2], "iao_charge": 0.0, "iao_charge_in_the_clean_stack": 0.0}, {"atom": "H132", "bonds_angstrom": {"Si125": 1.493}, "iao_charge": -0.07, "iao_charge_in_the_clean_stack": -0.07}], "distances_across_the_defect_angstrom": {"Si125–H132": 1.49}, "largest_move_of_a_host_atom_angstrom": {"within 5 Å": 0.0, "beyond": 0.0}, "included_correction_for_periodic_images_eV": 0.0, "near_atoms_angstrom": {"Si125": [-0.24, 0.61, -0.35], "H132": [0.24, -0.61, 0.35], "Si115": [1.42, 1.21, -1.87], "Si114": [-2.05, -0.06, -1.76], "Si131": [-0.4, 2.34, 1.29], "O251": [-0.82, 1.76, 2.77], "O207": [-1.35, -2.78, 1.88], "O231": [1.0, 3.11, 1.6], "O202": [3.74, 0.11, -0.24], "Si106": [2.02, -0.74, -3.08], "Si126": [3.39, 1.64, -0.72], "O183": [-1.47, 3.46, 0.79], "O180": [1.53, 0.78, 3.45], "Si121": [-3.87, -0.64, -0.43], "Si118": [2.59, -2.57, -1.61], "Si124": [0.98, -3.92, -0.36], "Si148": [0.05, -3.63, 1.85], "O232": [1.08, -2.85, 2.84], "Si105": [0.82, 3.02, -3.2]}}], "hydrogen's_vibrations_in_r²SCAN": {"charge": "0", "stretches_with_only_that_bond's_atoms_moving_per_cm": [{"bond": "Si125–H132", "length_angstrom": 1.495, "with_H": {"harmonic": 2149, "anharmonic_fundamental": 2079}, "with_D": {"harmonic": 1546, "anharmonic_fundamental": 1510}}], "harmonic_modes_of_its_H_with_all_other_atoms_held_per_cm": [590, 637, 2114], "their_zero_point_energy_eV": {"H": 0.207, "D": 0.147}}, "run_times": ["r²SCAN relaxation in our DFT code, 29 runs (257 to 259 atoms): 50 to 439 s each on 16 vCPUs (AMD EPYC, Intel Xeon).", "search of the defect's forms with the learned potential PET-MAD, 4 runs (257 to 259 atoms): 283 to 471 s each on 16 vCPUs (AMD EPYC).", "r²SCAN single point with a search for lower states in our DFT code, 8 runs (257 to 259 atoms): 106 to 344 s each on 16 vCPUs (AMD EPYC).", "r²SCAN rough single points on the proposed forms in our DFT code, 6 runs (257 to 259 atoms): 17 to 117 s each on 16 vCPUs (AMD EPYC).", "HSE06 relaxation in our DFT code (258 atoms): 20 s on one H100.", "HSE06 single point with a search for lower states in our DFT code, 8 runs (257 to 259 atoms): 33 to 40 s each on one H200.", "HSE06 relaxation in our DFT code, 8 runs (257 to 259 atoms): 15 to 38 s each on one H200.", "HISS single point with a search for lower states in our DFT code, 5 runs (257 to 258 atoms): 49 to 77 s each on one H200.", "TASK single point with a search for lower states in our DFT code, 4 runs (257 to 258 atoms): 103 to 281 s each on 16 vCPUs (AMD EPYC).", "relaxations with a learned potential, and not DFT, 7 runs (258 to 259 atoms): 4 to 9 s each on one shared H100.", "r²SCAN single point with a search for lower states in our DFT code (258 atoms): 13 s on one H200.", "r²SCAN displacements of hydrogen in our DFT code (258 atoms): 321 s on 16 vCPUs (AMD EPYC).", "r²SCAN relaxation in our DFT code, 2 runs (259 atoms): 13 to 16 s each on one H200."]}